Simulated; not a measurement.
{"formula": "Y2Pd2Pb", "space_group": "P4/mbm", "property": "relaxed structure and formation energy", "method": {"name": "r²SCAN", "program": "dft", "known_error": "On alloys and other crystals with few anions or none in our tests, it missed measured formation enthalpies by 0.05 eV per atom and volumes by 1.5% on average. Its competing phases and elements may have used one too. Put on one zero, their energies agreed within 0.13 meV per atom in nine of ten, but about one magnetic run in fifty ended in another state."}, "notes": ["A learned potential took the relaxation's first steps, and DFT finished it. No distortion of lower symmetry was looked for, except any that an order of spins or orbitals brings, so the crystal may be unstable against one.", "The values with spin–orbit coupling rest on a further run, with no atom moved. All the others leave it out.", "The hull is built from a list of measured and predicted phases of these elements, in the same method. Most of those were relaxed by a learned potential and then loosely by DFT, which in a few left the potential's cell as it was.", "In our tests the cohesive energies of 22 transition metals missed by 0.4 eV per atom on average, and a compound carries its elements' errors in proportion.", "Without spin–orbit coupling, which lowers free atoms of Tl, Pb, Bi and Po, the cohesive energy is too high.", "The states at the Fermi level are averaged over about 0.1 eV.", "The formation energy is relative to hcp Y (ferromagnetic in r²SCAN, unlike the real metal; the moments lower it by about 40 meV per atom), fcc Pd (ferromagnetic in r²SCAN, unlike the real metal; the moments lower it by about 10 meV per atom) and fcc Pb.", "Our list of phases has no other structure of this formula, so none was compared."], "values": {"formation_energy_eV_per_atom": -0.895, "energy_above_hull_meV_per_atom": 0, "cohesive_energy_eV_per_atom": 4.75, "band_gap_eV": 0.0, "states_at_fermi_level_per_eV_per_atom": 0.51, "unenhanced_sommerfeld_coefficient_mJ_per_K2_per_mol_of_atoms": 1.2, "density_g_per_cm3": 8.85, "volume_Å3_per_atom": 22.43, "magnetic_order": "none", "formation_energy_with_spin_orbit_eV_per_atom": -0.892, "band_gap_with_spin_orbit_eV": 0.0, "states_at_fermi_level_with_spin_orbit_per_eV_per_atom": 0.53, "dimensions_of_bonding": 3, "is_polar": false, "nearest_neighbours_Å": {"Pd–Pd": 2.76, "Y–Pd": 2.88, "Pd–Pb": 3.09}, "neighbours": {"Y": "6 Pd (2 at 2.88 and 4 at 3.00 Å), 4 Pb at 3.42 Å and 2 Y at 3.68 Å", "Pd": "1 Pd at 2.76 Å, 6 Y (2 at 2.88 and 4 at 3.00 Å) and 2 Pb at 3.09 Å", "Pb": "4 Pd at 3.09 Å, 8 Y at 3.42 Å and 2 Pb at 3.68 Å"}, "lowest_mixture_of_other_formulas": [{"formula": "YPdPb", "space_group": "P-62m", "share_of_atoms": 0.462, "formation_energy_eV_per_atom": -0.812, "structure_is_from": "the Materials Project"}, {"formula": "Y3Pd4", "space_group": "R-3", "share_of_atoms": 0.431, "formation_energy_eV_per_atom": -0.933, "structure_is_from": "the Materials Project"}, {"formula": "Y4Pb3", "space_group": "I-43d", "share_of_atoms": 0.108, "formation_energy_eV_per_atom": -0.766, "structure_is_by_analogy": true}], "energy_above_that_mixture_meV_per_atom": -36}, "measured": ["Measured at an unlisted temperature: a = 7.726 Å and c = 3.678 Å (Journal of Alloys and Compounds 370, 217, 2004; COD 1532869). The relaxed volume is 2.2% larger. In the measured cell, the relaxed fractional coordinates put every atom within 0.01 Å of its measured place.", "Measured: volume 21.95 Å³/atom (diffraction)."], "structure": {"cell": {"a": 7.81, "c": 3.678}, "sites": [["Y", "4g", 0.1741, 0.6741, 0], ["Pd", "4h", 0.3752, 0.8752, 0.5], ["Pb", "2b", 0, 0, 0.5]], "relaxed_in": "r²SCAN", "before_relaxation": {"source": "a measured one from the Crystallography Open Database", "space_group": "P4/mbm", "cell": {"a": 7.726, "c": 3.678}, "sites": [["Y", "4g", 0.1734, 0.6734, 0], ["Pd", "4h", 0.3749, 0.8749, 0.5], ["Pb", "2b", 0, 0, 0.5]]}}, "notes_on_the_results": {"notes": ["The relaxed crystal is itself among the listed phases, one from the Materials Project, and the Materials Project or the COD lists a sample in its space group.", "No lower state came from starting with parallel or opposed spins."]}, "run_times": {"relaxation_and_ground_state": ["r²SCAN single point, 9 runs (10 atoms): from 10 s (160 k-points, light settings) to 29 s (160 k-points, spin-polarised, light settings) on 4 vCPUs (AMD EPYC), summing to 2.5 min.", "r²SCAN single point, 3 runs (20 atoms, 96 k-points, spin-polarised, light settings): 11 to 16 s each on 16 vCPUs (AMD EPYC), summing to 39 s.", "r²SCAN relaxation (10 atoms, 160 k-points, 7 steps): 24 s on 4 vCPUs (AMD EPYC).", "r²SCAN single point with band energies (10 atoms, 192 k-points, bands at 119 k-points): 11 s on 16 vCPUs (AMD EPYC).", "r²SCAN single point with density of states (10 atoms, 108 k-points, 864-point k-mesh for the density of states): 20 s on 4 vCPUs (AMD EPYC).", "r²SCAN+SOC single point with density of states (10 atoms, 108 k-points, 864-point k-mesh for the density of states): 23 s on 16 vCPUs (AMD EPYC).", "Together these used 32 vCPU-minutes."]}}